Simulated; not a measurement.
{"formula": "LaMg9Al2", "space_group": "I4_1/amd", "property": "electric field gradients and quadrupole couplings", "method": {"name": "r²SCAN", "program": "dft", "known_error": "In our tests on 74 crystals, 83 quadrupole couplings of various elements lay typically 10% from the measured ones, and within 25% four times in five, though small ones can be far off."}, "notes": ["The gradients are for atoms at rest. Vzz is the tensor's principal value of largest size. A coupling is the size of eQVzz/h, for the isotope's tabulated quadrupole moment Q (Stone, IAEA, INDC(NDS)-0833, 2021). A site's number counts its element's sites in the structure's order."], "caution": "Some of these results are doubtful; see the notes after them.", "structure": {"origin_choice": 2, "cell": {"a": 11.997, "c": 7.695}, "sites": [["La", "4a", 0, 0.75, 0.125], ["Mg", "4b", 0, 0.25, 0.375], ["Mg", "32i", 0.1223, 0.0494, 0.1811], ["Al", "8d", 0, 0, 0.5]], "relaxed_in": "r²SCAN", "starting_structure": "a calculated one from the Alexandria database"}, "values": {"sites": {"La": {"Vzz_1e21_V_per_m2": -1.02, "asymmetry": 0.0, "isotope": "139La", "quadrupole_coupling_size_MHz": 5.1, "highest_NQR_line_MHz": 1.09}, "Mg1": {"Vzz_1e21_V_per_m2": -0.18, "asymmetry": 0.0, "isotope": "25Mg", "quadrupole_coupling_size_MHz": 0.878, "highest_NQR_line_MHz": 0.263}, "Mg2": {"Vzz_1e21_V_per_m2": 0.36, "asymmetry": 0.41, "isotope": "25Mg", "quadrupole_coupling_size_MHz": 1.72, "highest_NQR_line_MHz": 0.502}, "Al": {"Vzz_1e21_V_per_m2": 1.13, "asymmetry": 0.85, "Vzz_axis": "at 56° to its shortest bond (to Mg)", "isotope": "27Al", "quadrupole_coupling_size_MHz": 3.99, "highest_NQR_line_MHz": 1.08}}}, "ground_state": {"method": "r²SCAN", "program": "dft", "energy_above_hull_meV_per_atom": 61, "magnetic_order": "none"}, "notes_on_the_results": {"notes": ["By Löwdin's projections, Al's p orbital along the axis of Vzz holds 1.18 electrons, and the two across it 1.27 each on average. These counts move charge from anions to cations, so they compare only between sites with like neighbours, and to about 0.03 electron. In our tests an imbalance of under 0.2 electron followed the gradient poorly.", "At La, Mg1 and Mg2, a coarser mesh of k-points may change the gradient by up to a quarter, or by 0.04 × 10²¹ V/m² where it is small.", "Where the asymmetry is near 1, Vzz's sign and axis say little."]}, "run_times": {"this_property": ["r²SCAN single point with electric field gradients, 2 runs (24 atoms): 20 s (180 k-points) and 28 s (360 k-points) on 16 vCPUs (Intel Xeon).", "r²SCAN single point (24 atoms, 160 k-points): 23 s on 16 vCPUs (Intel Xeon).", "Together these used 19 vCPU-minutes."]}}